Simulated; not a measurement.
{"material": "amorphous SiO₂/largely crystalline HfO₂ with an oxide layer of Dy, at 3.6×10¹⁴ cations/cm²", "family": "thinner and thicker dipole layers between amorphous silica and largely crystalline hafnia", "design": {"dopant": "Dy", "codopant": null, "share": 50, "cations": 4}, "added_cations_1e14_per_cm2": {"Dy": 3.63}, "method": "Learned potentials made this structure. NEP89 quenched the two films, and PET-MAD relaxed them, and then, with every mass set to 25 u, melted the middle of the stack at 5000 K, held it at 3200 K for 4.5 ps, cooled it to 1400 K in 9 ps and then to 100 K, and relaxed it. r²SCAN in our DFT code at 500 eV (PAW, Γ point, dipole correction) then relaxed it for up to 12 steps, towards 0.12 eV/Å. Atoms tagged 0 stayed where the potentials put them, and those tagged 2 moved as one body. The undoped stacks' and crystalline oxides' values were calculated beforehand in our DFT code, with the same PAW files. A threshold shift is the vacuum step of a blank, which is the same stack with a layer of HfO₂, less this stack's. The learned potential is poor for open 4f shells, so it melted Y in place of Dy, and only the DFT relaxation tells the two apart. There Dy is trivalent, with its 4f electrons held in the core, so their levels are left out of the gap. The blank's layer has as many cations as this one. What HSE06 adds to the blank is taken from a blank with eight. No cell was tested for whether bonds still join the silica to the hafnia.", "check_against_measurements": "At this dose the method failed its check. With La, Al and Y, mean shifts from the blank were 0.165 V off, where predicting no shift gives 0.166, though the three came out in the measured order. From the stack with no layer, which wasn't the check's zero, they were 0.05 V off. The measured values were interpolated or scaled from other doses, and the other elements and quantities are unchecked at this one. Measured with Dy alone, in other stacks: about −0.25 V from a 1 nm cap, of which an unknown share reached the interface (Van Elshocht et al., Journal of Vacuum Science and Technology B 27, 209, 2009).", "limits": "There is no silicon channel, gate metal or fixed charge, and the layer was put at the interface by hand. The potentials have no explicit long-range electrostatics. PET-MAD's energies favour large dipoles more than r²SCAN's do, so it probably exaggerates differences between layers. The slab's free faces can set its gap. The melt's height is fixed by an assumed volume for each oxide, which the added thickness mostly repeats.", "note": "This is one small glass. Its step scatters from glass to glass by 0.6 to 1.2 V, depending on the layer, so only the mean of many is a prediction. A state's shares are as our DFT code divides it among the atoms, and another division would give other shares.", "caution": "Some of these results are doubtful; see the notes after them.", "zero_of_the_shifts": "The blank only adds HfO₂ to HfO₂, which should shift nothing, yet its vacuum step lies 0.21 ± 0.05 V from that of the stack with no layer, for an unknown cause. So the zero of these shifts is unsure by about that much, and those from the blank were mostly more negative than the measured ones. This layer's mean shift is negative from the blank and positive from the stack with no layer, so the calculation doesn't show which way it moves a threshold.", "threshold_shift_of_all_cells_V": {"mean": -0.096, "standard_error": 0.072, "cells": 127, "mean_from_the_stack_with_no_layer": 0.116}, "left_out_of_the_mean_because": "the gap was under 0.2 eV", "r2SCAN": {"vacuum_step_hafnia_less_silica_eV": -3.591, "slab_gap_eV": 0.04, "highest_filled_state_shares": {"O": 0.95, "Si": 0.05, "Hf": 0.0, "Dy": 0.0}, "lowest_empty_state_shares": {"O": 0.4, "Si": 0.0, "Hf": 0.6, "Dy": 0.0}, "threshold_shift_V": 1.345, "largest_force_left_eV_per_angstrom": 0.055, "dopants": {"Dy": {"effective_coordination_number": 4.34, "oxygen_bond_angstrom": 2.18, "share_of_its_oxygens_on_Si": 0.86, "share_of_its_oxygens_on_Hf": 0.29}}, "Si_O_Si_bridges": 40, "oxygens_on_one_Si": 16, "O_O_bonds": 0}, "structure_from_the_learned_potentials": {"cell_angstrom": [10.5, 10.5, 28.0], "elements": "O O O O Si Si O Si Si Si Si O O Si O O O O Si O O O Si O O O Si Si O Si Si Si Si O O O O Si O O O Si O Si O O O O Si O O O O O O Si Si O Si O O O O O Si O O O O Si O O Hf O O O O O O O O O O O O O O Hf O Hf O Hf O O Hf O O O O O Hf Hf O Hf O O O O O Hf O Hf Hf Hf O Hf O Hf O Hf O O O O O O Hf Hf Hf O Hf O O O Hf Hf Hf O O O O Hf Hf O O Dy O O O Dy Dy Dy O O", "tags": "1110011010111111010010010010010001010111011110111000001101001110101001011121111211222112221122121211212122222221122212121212111222121121211211121111111111", "positions_angstrom": [[1.32, 4.167, 11.189], [6.286, 6.366, 11.162], [10.451, 2.495, 13.729], [1.158, 9.436, 7.353], [10.282, 9.322, 8.159], [8.464, 5.803, 14.071], [2.314, 8.911, 11.719], [3.871, 9.848, 6.668], [8.892, 2.847, 13.642], [7.702, 5.45, 6.619], [4.579, 1.613, 10.58], [3.836, 6.988, 10.787], [1.227, 6.723, 10.382], [7.2, 7.58, 11.917], [4.082, 9.608, 13.676], [8.3, 1.924, 12.468], [6.388, 6.367, 6.42], [9.745, 9.866, 12.372], [8.786, 3.986, 9.012], [4.925, 8.612, 6.498], [10.174, 4.741, 9.299], [4.45, 1.598, 8.989], [5.206, 7.167, 7.18], [8.294, 0.538, 10.356], [5.641, 7.363, 8.746], [8.546, 9.056, 5.58], [2.351, 7.301, 11.415], [4.771, 2.083, 7.476], [7.656, 3.997, 5.884], [1.112, 5.135, 9.938], [1.164, 9.407, 5.742], [3.706, 4.853, 8.076], [9.131, 0.048, 5.982], [4.798, 4.986, 9.383], [3.899, 6.18, 7.14], [8.155, 3.346, 10.342], [9.299, 10.493, 7.612], [7.74, 1.902, 10.972], [6.382, 0.416, 13.759], [7.218, 5.84, 15.102], [9.624, 7.906, 7.699], [9.119, 9.704, 10.895], [2.318, 5.697, 15.517], [6.477, 1.794, 14.592], [6.121, 2.058, 10.975], [0.422, 7.996, 5.333], [4.198, 0.212, 11.272], [2.15, 6.586, 12.819], [5.123, 6.496, 9.973], [3.931, 3.467, 7.244], [6.352, 2.299, 7.344], [4.395, 0.877, 6.432], [0.125, 0.099, 5.276], [2.744, 9.601, 5.483], [6.151, 9.066, 15.487], [3.182, 10.107, 12.383], [9.46, 7.758, 6.063], [6.2, 8.415, 12.86], [7.792, 2.586, 6.69], [8.871, 6.288, 5.843], [8.488, 4.356, 13.321], [3.794, 2.805, 11.372], [8.273, 6.825, 12.828], [8.246, 1.367, 5.7], [5.686, 9.464, 13.988], [8.867, 2.793, 7.901], [8.085, 2.225, 14.964], [2.251, 5.004, 8.774], [7.91, 5.144, 8.224], [3.079, 4.274, 15.269], [3.472, 9.816, 8.255], [10.267, 9.42, 9.778], [1.769, 2.292, 17.178], [3.157, 9.502, 19.095], [1.481, 9.449, 22.721], [5.624, 9.689, 18.388], [3.206, 7.854, 17.112], [8.516, 5.956, 18.986], [9.831, 6.086, 14.808], [6.723, 5.951, 22.724], [5.878, 1.75, 16.086], [3.733, 4.096, 16.776], [1.795, 7.699, 20.904], [9.539, 9.454, 22.672], [9.535, 5.958, 22.679], [0.474, 0.78, 16.693], [1.081, 4.229, 17.366], [5.576, 0.701, 22.293], [4.326, 4.208, 20.711], [8.168, 5.955, 21.202], [8.123, 0.59, 17.19], [4.484, 7.906, 18.61], [4.326, 0.702, 20.706], [7.051, 4.203, 20.908], [7.54, 5.92, 17.066], [7.05, 0.703, 20.908], [3.539, 5.918, 18.947], [4.282, 5.961, 22.669], [8.58, 7.764, 16.975], [0.558, 6.016, 19.008], [5.58, 4.203, 22.296], [4.345, 0.716, 18.604], [7.05, 7.703, 20.911], [4.588, 4.0, 18.598], [1.799, 0.701, 20.904], [9.578, 0.703, 20.718], [9.537, 2.453, 22.673], [6.724, 9.453, 22.724], [1.796, 4.205, 20.899], [2.914, 9.451, 21.188], [4.282, 9.454, 22.661], [9.683, 0.646, 18.538], [1.778, 9.453, 17.04], [0.333, 0.701, 22.299], [9.577, 4.205, 20.719], [5.575, 7.702, 22.297], [3.071, 0.636, 17.047], [0.334, 4.202, 22.3], [7.98, 8.508, 10.869], [0.331, 7.7, 22.302], [0.431, 9.495, 18.588], [1.48, 5.948, 22.722], [8.415, 9.352, 19.063], [1.48, 2.455, 22.715], [6.153, 7.269, 17.753], [3.125, 2.499, 18.946], [7.304, 2.581, 17.328], [2.916, 5.953, 21.191], [8.166, 9.453, 21.2], [4.283, 2.454, 22.66], [9.97, 4.193, 18.655], [6.724, 2.452, 22.72], [5.964, 2.994, 13.704], [2.141, 2.934, 15.206], [8.168, 2.452, 21.199], [9.841, 7.692, 18.608], [2.915, 2.454, 21.186], [5.698, 2.244, 18.668], [8.42, 2.45, 19.059], [9.578, 7.7, 20.718], [0.736, 7.531, 16.991], [1.989, 6.045, 17.532], [7.186, 9.216, 17.204], [4.325, 7.701, 20.708], [2.119, 0.757, 12.874], [2.01, 3.038, 12.772], [3.695, 4.335, 13.778], [8.718, 4.122, 17.052], [1.336, 9.282, 15.082], [1.085, 7.172, 14.514], [0.271, 0.298, 13.979], [5.27, 4.171, 12.233], [0.399, 2.3, 18.745], [6.268, 4.454, 17.664]]}, "structure_after_r2SCAN": {"cell_angstrom": [10.5, 10.5, 28.0], "elements": "O O O O Si Si O Si Si Si Si O O Si O O O O Si O O O Si O O O Si Si O Si Si Si Si O O O O Si O O O Si O Si O O O O Si O O O O O O Si Si O Si O O O O O Si O O O O Si O O Hf O O O O O O O O O O O O O O Hf O Hf O Hf O O Hf O O O O O Hf Hf O Hf O O O O O Hf O Hf Hf Hf O Hf O Hf O Hf O O O O O O Hf Hf Hf O Hf O O O Hf Hf Hf O O O O Hf Hf O O Dy O O O Dy Dy Dy O O", "tags": "1110011010111111010010010010010001010111011110111000001101001110101001011121111211222112221122121211212122222221122212121212111222121121211211121111111111", "positions_angstrom": [[1.336, 4.131, 11.171], [6.279, 6.311, 11.138], [10.493, 2.355, 13.716], [1.158, 9.436, 7.353], [10.282, 9.322, 8.159], [8.516, 5.718, 13.971], [2.271, 8.821, 11.784], [3.871, 9.848, 6.668], [8.946, 2.751, 13.587], [7.702, 5.45, 6.619], [4.581, 1.488, 10.551], [3.846, 7.002, 10.753], [1.205, 6.69, 10.388], [7.224, 7.512, 11.844], [4.108, 9.51, 13.65], [8.333, 1.852, 12.415], [6.388, 6.367, 6.42], [9.687, 9.765, 12.349], [8.786, 3.986, 9.012], [4.925, 8.612, 6.498], [10.168, 4.72, 9.324], [4.45, 1.598, 8.989], [5.206, 7.167, 7.18], [8.271, 0.479, 10.324], [5.641, 7.363, 8.746], [8.546, 9.056, 5.58], [2.364, 7.234, 11.386], [4.771, 2.083, 7.476], [7.656, 3.997, 5.884], [1.114, 5.108, 9.928], [1.164, 9.407, 5.742], [3.706, 4.853, 8.076], [9.131, 0.048, 5.982], [4.787, 4.964, 9.401], [3.899, 6.18, 7.14], [8.12, 3.316, 10.323], [9.299, 10.493, 7.612], [7.734, 1.852, 10.927], [6.35, 0.396, 13.651], [7.26, 5.71, 14.996], [9.624, 7.906, 7.699], [9.097, 9.644, 10.847], [2.325, 5.533, 15.416], [6.478, 1.775, 14.476], [6.112, 1.977, 10.975], [0.422, 7.996, 5.333], [4.223, 0.081, 11.245], [2.244, 6.438, 12.761], [5.123, 6.486, 9.949], [3.931, 3.467, 7.244], [6.352, 2.299, 7.344], [4.395, 0.877, 6.432], [0.125, 0.099, 5.276], [2.744, 9.601, 5.483], [6.237, 9.016, 15.387], [3.202, 10.01, 12.362], [9.46, 7.758, 6.063], [6.253, 8.377, 12.79], [7.792, 2.586, 6.69], [8.871, 6.288, 5.843], [8.64, 4.273, 13.249], [3.779, 2.658, 11.36], [8.298, 6.745, 12.746], [8.246, 1.367, 5.7], [5.722, 9.419, 13.901], [8.867, 2.793, 7.901], [8.093, 2.159, 14.901], [2.251, 5.004, 8.774], [7.91, 5.144, 8.224], [3.138, 4.14, 15.173], [3.472, 9.816, 8.255], [10.286, 9.408, 9.78], [1.847, 2.123, 17.084], [3.259, 9.34, 18.978], [1.595, 9.285, 22.599], [5.709, 9.532, 18.26], [3.305, 7.694, 16.991], [8.616, 5.802, 18.867], [9.849, 6.056, 14.752], [6.838, 5.787, 22.602], [5.891, 1.697, 15.978], [3.832, 4.022, 16.667], [1.91, 7.535, 20.783], [9.653, 9.29, 22.55], [9.649, 5.794, 22.557], [0.536, 0.63, 16.617], [1.18, 4.063, 17.291], [5.69, 0.537, 22.171], [4.44, 4.044, 20.589], [8.282, 5.79, 21.08], [8.2, 0.439, 17.07], [4.58, 7.747, 18.481], [4.44, 0.537, 20.584], [7.166, 4.039, 20.786], [7.634, 5.771, 16.938], [7.165, 0.538, 20.786], [3.636, 5.764, 18.844], [4.396, 5.797, 22.548], [8.677, 7.62, 16.862], [0.655, 5.861, 18.904], [5.694, 4.039, 22.174], [4.446, 0.562, 18.48], [7.164, 7.539, 20.789], [4.693, 3.842, 18.476], [1.913, 0.537, 20.782], [9.692, 0.538, 20.596], [9.652, 2.288, 22.551], [6.839, 9.289, 22.602], [1.91, 4.041, 20.777], [3.028, 9.286, 21.066], [4.397, 9.29, 22.539], [9.77, 0.495, 18.413], [1.867, 9.294, 16.938], [0.447, 0.537, 22.177], [9.691, 4.041, 20.597], [5.69, 7.538, 22.175], [3.15, 0.474, 16.943], [0.448, 4.037, 22.178], [7.989, 8.428, 10.782], [0.445, 7.536, 22.181], [0.524, 9.343, 18.49], [1.594, 5.783, 22.6], [8.512, 9.198, 18.948], [1.595, 2.29, 22.594], [6.252, 7.128, 17.627], [3.225, 2.342, 18.821], [7.394, 2.438, 17.184], [3.03, 5.788, 21.069], [8.28, 9.289, 21.078], [4.397, 2.289, 22.538], [10.058, 4.035, 18.537], [6.839, 2.288, 22.598], [6.049, 3.02, 13.613], [2.219, 2.788, 15.149], [8.282, 2.288, 21.077], [9.938, 7.539, 18.487], [3.029, 2.29, 21.064], [5.791, 2.084, 18.546], [8.515, 2.3, 18.93], [9.692, 7.535, 20.596], [0.836, 7.38, 16.902], [2.085, 5.885, 17.432], [7.275, 9.066, 17.086], [4.439, 7.537, 20.586], [2.146, 0.666, 12.847], [2.016, 2.936, 12.704], [3.716, 4.199, 13.678], [8.819, 3.977, 16.927], [1.384, 9.153, 15.013], [1.154, 7.057, 14.416], [0.301, 0.161, 13.89], [5.244, 4.081, 12.07], [0.492, 2.139, 18.663], [6.376, 4.314, 17.577]]}, "notes_on_the_results": {"known_limit": "Where our DFT code holds a lanthanide's 4f shell in the core, it uses pslibrary's PAW files with an added f projector. That projector was set by agreement with VASP, so a repeat in VASP isn't wholly independent. "}, "run_times": ["melt and quench of 2 cells with the learned potential PET-MAD, 64 runs (154 atoms): 2,453 to 8,651 s each on 4 vCPUs (AMD EPYC, Intel Xeon).", "r²SCAN relaxation in our DFT code, 128 runs (154 atoms): 119 to 1,497 s each on 16 vCPUs (AMD EPYC, Intel Xeon).", "HSE06 single point in our DFT code, 4 runs (154 atoms): 420 to 805 s each on 16 vCPUs (AMD EPYC, Intel Xeon)."]}